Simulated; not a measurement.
{"formula": "Mg2VN3", "space_group": "Cmc2_1", "property": "second-order optical susceptibility", "method": {"name": "r²SCAN perturbation theory to third order, for the electrons at low frequency with the ions held", "program": "The DFT code, with our own scripts for the figures over directions", "known_error": "In our tests on 17 crystals with gaps over 1.5 eV in r²SCAN, a main entry was typically 15% from the one measured with infrared light and at worst 3 times it, in NaNO₂, and small entries were far rougher."}, "notes": ["The response has local fields but no excitons, and keeps r²SCAN's own gap, which is about 2.2 eV on its k-mesh, though a mesh can miss the band edges.", "d is half of χ⁽²⁾, in Voigt's notation with x, y and z along a, b and c. Symmetry, and Kleinman's at low frequency, gives the entries that aren't listed, and all change sign in the inverted crystal.", "A powder's d is Kurtz and Perry's root mean square over orientations, which ignores phase matching. The largest d is a size, without its sign.", "The remaining notes are on the crystal's structure and ground state.", "The gap in r²SCAN is typically 20 to 30% too narrow, by our tests."], "structure": {"cell": {"a": 9.849, "b": 5.788, "c": 5.05}, "sites": [["Mg", "8b", 0.1648, 0.1661, 0], ["V", "4a", 0, 0.3361, 0.4943], ["N", "4a", 0, 0.3641, 0.1296], ["N", "8b", 0.1484, 0.1839, 0.5824]], "relaxed_in": "r²SCAN", "starting_structure": "a calculated one from the Materials Project"}, "values": {"powder_d_pm_per_V": 12.0, "largest_d_with_pump_and_harmonic_polarised_alike_pm_per_V": 25.4, "light_polarised_for_that_d": "along c", "d_pm_per_V": {"d33": -25.4, "d32": 10.9, "d31": 7.77}, "refractive_indices_for_light_polarised": {"along a": 2.369, "along b": 2.338, "along c": 2.447}, "miller_ratio_pm_per_V": 0.116}, "ground_state": {"method": "r²SCAN", "program": "dft", "energy_above_hull_meV_per_atom": 0, "magnetic_order": "none"}, "notes_on_the_results": {"notes": ["Miller's ratio is the powder's d over the cube of the mean linear susceptibility. The run bounds its own numerical error at 0.01 pm/V in an entry of d."]}, "run_times": {"this_property": ["r²SCAN DFPT Raman tensors and χ⁽²⁾ with their ground state (12 atoms, 80 k-points, further k-points of its own for the field's response): 34 s on 16 vCPUs (AMD EPYC)."]}}